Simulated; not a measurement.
{"formula": "K2AgMnBr6", "space_group": "P2_1/c", "property": "Bader charges", "method": {"name": "r²SCAN+U+rVV10 (U = 1.7 eV on Mn), with Bader's analysis of the density", "program": "our DFT code", "known_error": "In our tests on over 100 crystals, our DFT code's and VASP's mean charges of an element differed by 0.01 e in the median, and by about 0.3 e at most, in perchlorates, where our DFT code's match a calculation with all the electrons."}, "notes": ["A Bader charge is not an oxidation state: in a salt it's usually smaller, and in an alloy it also counts how the atoms share the space.", "Our own script averages the atoms' charges, and gives any maximum of the density on a bond between two like atoms of a non-metal or metalloid to those atoms.", "Electrons between the atoms, as in an electride, count as an atom's unless the density has a maximum there.", "The remaining notes are on the crystal's structure and ground state.", "r²SCAN+U+rVV10 can choose the wrong magnetic order, or give one to a crystal that really has none."], "caution": "The crystal's structure or ground state is in some doubt; see the notes after the results.", "structure": {"cell": {"a": 7.191, "b": 7.574, "c": 12.693, "beta": 124.15}, "sites": [["K", "4e", 0.2239, 0.0756, 0.7503], ["Ag", "2a", 0, 0, 0], ["Mn", "2d", 0.5, 0, 0.5], ["Br", "4e", 0.1684, 0.1891, 0.4628], ["Br", "4e", 0.2706, 0.7016, 0.4649], ["Br", "4e", 0.3323, 0.4996, 0.7577]], "relaxed_in": "r²SCAN+U+rVV10 (U = 1.7 eV on Mn)", "starting_structure": "a calculated one from the Alexandria database"}, "values": {"mean_charges_e": {"K": 0.86, "Ag": 0.63, "Mn": 1.38, "Br": -0.62}, "mean_basin_volumes_Å3": {"K": 21.5, "Ag": 18.1, "Mn": 11.4, "Br": 35.6}}, "ground_state": {"method": "r²SCAN+U+rVV10", "program": "our DFT code", "energy_above_hull_meV_per_atom": 16, "magnetic_order": "ferromagnetic"}, "notes_on_the_results": {"notes": ["The remaining notes are on the crystal's structure and ground state.", "The crystal comes out as a metal with its U, which suits insulators: a U favours moments, and an order of charges or orbitals that would open a gap can be missed."]}, "run_times": {"this_property": ["Our DFT code, r²SCAN+U+rVV10 single point with Bader charges (20 atoms, 200 k-points, spin-polarised): 4.8 min on 16 vCPUs (Intel Xeon)."]}}